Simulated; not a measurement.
{"formula": "La4RuZn", "space_group": "C2/c", "property": "plasma frequency and Fermi velocity", "method": {"name": "r²SCAN", "program": "The DFT code and BoltzTraP2 26.3.1", "known_error": "In our tests on 28 metals, its plasma frequencies missed the measured ones by 13% in the median and were mostly too high, most of all in the magnets Fe and FeSn, at 1.7 and 2.6 times the measured."}, "notes": ["BoltzTraP2 interpolated the bands from 3239 irreducible k-points. The sums over the Fermi surface are at 300 K, without spin–orbit coupling. The plasma frequency is Drude's, unscreened. All electrons are taken to have one mean free path λ, which isn't calculated. Correlations that make electrons heavier are left out."], "structure": {"cell": {"a": 9.259, "b": 14.442, "c": 7.207, "beta": 127.37}, "sites": [["La", "8f", 0.177, 0.2327, 0.186], ["La", "8f", 0.2351, 0.0193, 0.7725], ["Ru", "4e", 0, 0.1172, 0.25], ["Zn", "4e", 0, 0.6241, 0.25]], "relaxed_in": "r²SCAN", "starting_structure": "a calculated one from the Alexandria database"}, "values": {"plasma_frequency_eV": 1.9, "rms_fermi_velocity_1e5_m_per_s": 2.0, "resistivity_times_mean_free_path_1e-16_ohm_m2": 29.5, "lowest_plasma_frequency_eV": 1.72, "highest_plasma_frequency_eV": 2.1, "resistivity_times_mean_free_path_along_best_axis_1e-16_ohm_m2": 24.0, "resistivity_times_mean_free_path_along_worst_axis_1e-16_ohm_m2": 36.6}, "ground_state": {"method": "r²SCAN", "program": "dft", "energy_above_hull_meV_per_atom": 86, "magnetic_order": "none"}, "notes_on_the_results": {"notes": ["The plasma frequency is 2.10 eV at 4° from a, 1.86 along b and 1.72 at 4° from the normal to the ab plane, with a root mean square of 1.90. On their own k-mesh, these sums have 1.09 states per eV and atom at the Fermi level.", "The resistivity times λ is 24.0 × 10⁻¹⁶ Ω m² at 6° from a, 30.5 along b and 36.6 at 6° from the normal to the ab plane, with a harmonic mean of 29.5.", "The remaining notes are on the crystal's structure and ground state.", "Another structure of this formula, one built by analogy with a form of La₄MgRu, in space group F-43m, lies 64 meV per atom below the crystal."]}, "run_times": {"this_property": ["r²SCAN single point with band energies, 11 runs (12 atoms, 150 k-points): from 20 s (bands at 63 k-points) to 2.3 min (bands at 1,163 k-points) on 16 vCPUs, summing to 14 min.", "BoltzTraP2, band interpolation and Boltzmann transport, 4 runs (12 atoms, 10 bands): from 3 s (63 irreducible k-points) to 6 s (1,163 irreducible k-points) on 4 vCPUs (AMD EPYC), summing to 17 s.", "BoltzTraP2, band interpolation and Boltzmann transport (12 atoms, 10 bands, 3,239 irreducible k-points): 27 s on 32 vCPUs (Intel Xeon).", "Together these used 3.9 vCPU-hours."]}}